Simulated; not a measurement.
{"material": "amorphous Si₀.₇P₀.₃O₂.₁₅ on 4H-SiC", "family": "amorphous insulators on GaN and silicon carbide", "design": {"channel": "4H-SiC", "host": "Si", "guest": "P", "share": 0.3, "nitrogen": 0}, "what": "one periodic stack of amorphous Si₀.₇P₀.₃O₂.₁₅ and 4H-SiC(0001), with two interfaces", "formula": "C120H24O83P10Si143", "method": "Quenched from the melt with the learned potential PET-MAD, and partly relaxed in r²SCAN with the channel's inner planes held. The barriers use this stack's line-up, HSE06 edges for the channel, and dielectric-dependent PBE0 edges for the vibrating glass. The channel is two mirrored halves, whose backs are capped with hydrogen and face each other across a gap.", "check_against_measurements": {"summary": "Barriers for holes were compared with 18 photoemission values from three groups, mostly of simple oxides on GaN. A change of insulator within one group's values was 0.63 eV off, against 1.03 eV for predicting no change, but among the metal oxides alone it was hardly better than predicting no change. Barriers for electrons failed the same check (1.6 eV off, no better than no change), and oxynitrides, the interface's own dipole and the other properties are unchecked.", "properties": {"barrier for holes": {"bar": "missed, with an error in a change of 0.63 eV, where 0.5 was allowed and predicting no change gives 1.03", "least_change_taken_as_resolved": "0.65 eV"}}, "failed": {"barrier for electrons": "an error in a change of 1.63 eV, against a bar of 0.50 and 1.60 for predicting no change"}}, "known_limit": "Against 12 measured cases on GaN and SiC, ten of this method's conduction edges were within about 0.8 eV, as often high as low. MgO's was about 3 eV too low, and that of an oxide of Al and Ti 1.5 eV too high. So a change in the barrier for electrons between insulators was no better than predicting none.", "caveats": ["By our own rule, a cell is partly crystallised if its cations' strongest Bragg peak is over half a perfect crystal's. Glassy ones have 0.15 to 0.4 of it, and some lie between.", "The hybrid's gaps of these glasses can miss those of real films by about 2 eV either way. Silica's is 9.9 eV against a measured 8.9 (Afanas'ev and Stesmans, 2000), and MgO's barriers on GaN are 2.3 eV for holes and 0.1 for electrons, against a measured 1.2 and 2.8 (Supardan and colleagues, 2019)."], "against_photoemission": "This very pair wasn't compared. In the check's SiO₂ on 4H-SiC, the insulator's conduction edge over the channel's valence edge is 0.13 eV above one group's measured value, and the barrier for holes is 0.88 eV above one group's measured value. This design may miss by another amount.", "quench_ps": 13.8, "partly_crystallised": false, "strongest_bragg_peak_of_the_cations": 0.382, "barriers_ev": {"electrons": 3.889, "holes": 2.344}, "r2scan_gap_at_one_k_point_ev": 0.14, "largest_force_left_ev_angstrom": 0.099, "structure_from_learned_potential": {"lattice_angstrom": [[9.228, 5.328, 0.0], [-9.228, 5.328, 0.0], [0.0, 0.0, 47.633]], "sites_fractional": [["Si", 0.0031, 0.505, 0.5749], ["Si", 0.1674, 0.8341, 0.5759], ["Si", 0.0065, 0.0034, 0.5735], ["Si", 0.1705, 0.3381, 0.5737], ["Si", 0.3443, 0.6686, 0.5772], ["Si", 0.3353, 0.1805, 0.5758], ["Si", 0.5109, 0.5099, 0.574], ["Si", 0.674, 0.851, 0.5744], ["Si", 0.498, 0.0067, 0.5749], ["Si", 0.6697, 0.3308, 0.5763], ["Si", 0.8375, 0.6705, 0.5744], ["Si", 0.8397, 0.1724, 0.572], ["C", 0.1753, 0.67, 0.5633], ["C", 0.3306, 0.0066, 0.5633], ["C", 0.1687, 0.1714, 0.561], ["C", 0.34, 0.5041, 0.5619], ["C", 0.5018, 0.839, 0.5629], ["C", 0.507, 0.3395, 0.5626], ["C", 0.6745, 0.6799, 0.5625], ["C", 0.841, 0.0063, 0.5608], ["C", 0.6692, 0.1673, 0.5613], ["C", 0.8338, 0.5007, 0.5622], ["C", 0.0037, 0.8353, 0.5614], ["C", 0.0046, 0.3405, 0.5618], ["Si", 0.1687, 0.6673, 0.5229], ["Si", 0.3321, 0.0011, 0.5229], ["Si", 0.1673, 0.1672, 0.5219], ["Si", 0.3343, 0.5009, 0.5223], ["Si", 0.4996, 0.8338, 0.5226], ["Si", 0.5012, 0.3341, 0.5226], ["Si", 0.6682, 0.6694, 0.5223], ["Si", 0.8343, 0.0003, 0.5215], ["Si", 0.6667, 0.1668, 0.522], ["Si", 0.8329, 0.4996, 0.5225], ["Si", 0.0008, 0.8335, 0.5221], ["Si", 0.0008, 0.335, 0.522], ["C", 0.1667, 0.5, 0.5094], ["C", 0.3333, 0.8333, 0.5094], ["C", 0.1667, 1.0, 0.5094], ["C", 0.3333, 0.3333, 0.5094], ["C", 0.5, 0.6667, 0.5094], ["C", 0.5, 0.1667, 0.5094], ["C", 0.6667, 0.5, 0.5094], ["C", 0.8333, 0.8333, 0.5094], ["C", 0.6667, 1.0, 0.5094], ["C", 0.8333, 0.3333, 0.5094], ["C", 0.0, 0.6667, 0.5094], ["C", 0.0, 0.1667, 0.5094], ["Si", 0.1667, 0.5, 0.4696], ["Si", 0.3333, 0.8333, 0.4696], ["Si", 0.1667, 1.0, 0.4696], ["Si", 0.3333, 0.3333, 0.4696], ["Si", 0.5, 0.6667, 0.4696], ["Si", 0.5, 0.1667, 0.4696], ["Si", 0.6667, 0.5, 0.4696], ["Si", 0.8333, 0.8333, 0.4696], ["Si", 0.6667, 1.0, 0.4696], ["Si", 0.8333, 0.3333, 0.4696], ["Si", 0.0, 0.6667, 0.4696], ["Si", 0.0, 0.1667, 0.4696], ["C", 0.1667, 0.6667, 0.4564], ["C", 0.3333, 0.0, 0.4564], ["C", 0.1667, 0.1667, 0.4564], ["C", 0.3333, 0.5, 0.4564], ["C", 0.5, 0.8333, 0.4564], ["C", 0.5, 0.3333, 0.4564], ["C", 0.6667, 0.6667, 0.4564], ["C", 0.8333, 0.0, 0.4564], ["C", 0.6667, 0.1667, 0.4564], ["C", 0.8333, 0.5, 0.4564], ["C", 0.0, 0.8333, 0.4564], ["C", 0.0, 0.3333, 0.4564], ["Si", 0.1667, 0.6667, 0.4167], ["Si", 0.3333, 0.0, 0.4167], ["Si", 0.1667, 0.1667, 0.4167], ["Si", 0.3333, 0.5, 0.4167], ["Si", 0.5, 0.8333, 0.4167], ["Si", 0.5, 0.3333, 0.4167], ["Si", 0.6667, 0.6667, 0.4167], ["Si", 0.8333, 0.0, 0.4167], ["Si", 0.6667, 0.1667, 0.4167], ["Si", 0.8333, 0.5, 0.4167], ["Si", 0.0, 0.8333, 0.4167], ["Si", 0.0, 0.3333, 0.4167], ["C", 1.0, 0.5, 0.4036], ["C", 0.1667, 0.8333, 0.4036], ["C", 0.0, 0.0, 0.4036], ["C", 0.1667, 0.3333, 0.4036], ["C", 0.3333, 0.6667, 0.4036], ["C", 0.3333, 0.1667, 0.4036], ["C", 0.5, 0.5, 0.4036], ["C", 0.6667, 0.8333, 0.4036], ["C", 0.5, 1.0, 0.4036], ["C", 0.6667, 0.3333, 0.4036], ["C", 0.8333, 0.6667, 0.4036], ["C", 0.8333, 0.1667, 0.4036], ["Si", 1.0, 0.5, 0.3639], ["Si", 0.1667, 0.8333, 0.3639], ["Si", 0.0, 0.0, 0.3639], ["Si", 0.1667, 0.3333, 0.3639], ["Si", 0.3333, 0.6667, 0.3639], ["Si", 0.3333, 0.1667, 0.3639], ["Si", 0.5, 0.5, 0.3639], ["Si", 0.6667, 0.8333, 0.3639], ["Si", 0.5, 1.0, 0.3639], ["Si", 0.6667, 0.3333, 0.3639], ["Si", 0.8333, 0.6667, 0.3639], ["Si", 0.8333, 0.1667, 0.3639], ["C", 0.1667, 0.6667, 0.3506], ["C", 0.3333, 0.0, 0.3506], ["C", 0.1667, 0.1667, 0.3506], ["C", 0.3333, 0.5, 0.3506], ["C", 0.5, 0.8333, 0.3506], ["C", 0.5, 0.3333, 0.3506], ["C", 0.6667, 0.6667, 0.3506], ["C", 0.8333, 0.0, 0.3506], ["C", 0.6667, 0.1667, 0.3506], ["C", 0.8333, 0.5, 0.3506], ["C", 0.0, 0.8333, 0.3506], ["C", 0.0, 0.3333, 0.3506], ["H", 0.1667, 0.6667, 0.3282], ["H", 0.3333, 0.0, 0.3282], ["H", 0.1667, 0.1667, 0.3282], ["H", 0.3333, 0.5, 0.3282], ["H", 0.5, 0.8333, 0.3282], ["H", 0.5, 0.3333, 0.3282], ["H", 0.6667, 0.6667, 0.3282], ["H", 0.8333, 0.0, 0.3282], ["H", 0.6667, 0.1667, 0.3282], ["H", 0.8333, 0.5, 0.3282], ["H", 0.0, 0.8333, 0.3282], ["H", 0.0, 0.3333, 0.3282], ["Si", 0.0029, 0.4931, 0.9983], ["Si", 0.1731, 0.831, 0.9977], ["Si", 0.9976, 0.0076, 0.998], ["Si", 0.1688, 0.3382, 0.0006], ["Si", 0.3344, 0.67, 0.0001], ["Si", 0.3339, 0.1662, 0.0018], ["Si", 0.4984, 0.494, 0.0006], ["Si", 0.6643, 0.8328, 0.0018], ["Si", 0.4959, 0.9969, 0.9993], ["Si", 0.6601, 0.3298, 0.0003], ["Si", 0.8326, 0.6668, 0.9976], ["Si", 0.8277, 0.1624, 0.0019], ["C", 0.1633, 0.6618, 0.013], ["C", 0.3318, 0.9989, 0.0135], ["C", 0.1663, 0.1684, 0.0124], ["C", 0.3361, 0.5026, 0.013], ["C", 0.4994, 0.8342, 0.0142], ["C", 0.499, 0.3321, 0.0152], ["C", 0.6667, 0.6634, 0.0123], ["C", 0.8323, 0.9983, 0.0143], ["C", 0.6623, 0.1654, 0.013], ["C", 0.8343, 0.4991, 0.01], ["C", 0.001, 0.8357, 0.009], ["C", 0.9985, 0.3297, 0.0137], ["Si", 0.1658, 0.6656, 0.0525], ["Si", 0.3331, 0.9994, 0.0528], ["Si", 0.1661, 0.1667, 0.0527], ["Si", 0.334, 0.5007, 0.0529], ["Si", 0.4996, 0.8338, 0.0532], ["Si", 0.4998, 0.333, 0.0538], ["Si", 0.6669, 0.6658, 0.0527], ["Si", 0.8336, 0.9998, 0.0533], ["Si", 0.6651, 0.1661, 0.0529], ["Si", 0.8341, 0.5004, 0.0519], ["Si", 0.0002, 0.8339, 0.0514], ["Si", 0.0002, 0.3333, 0.0531], ["C", 0.1667, 0.5, 0.066], ["C", 0.3333, 0.8333, 0.066], ["C", 0.1667, 1.0, 0.066], ["C", 0.3333, 0.3333, 0.066], ["C", 0.5, 0.6667, 0.066], ["C", 0.5, 0.1667, 0.066], ["C", 0.6667, 0.5, 0.066], ["C", 0.8333, 0.8333, 0.066], ["C", 0.6667, 1.0, 0.066], ["C", 0.8333, 0.3333, 0.066], ["C", 0.0, 0.6667, 0.066], ["C", 0.0, 0.1667, 0.066], ["Si", 0.1667, 0.5, 0.1057], ["Si", 0.3333, 0.8333, 0.1057], ["Si", 0.1667, 1.0, 0.1057], ["Si", 0.3333, 0.3333, 0.1057], ["Si", 0.5, 0.6667, 0.1057], ["Si", 0.5, 0.1667, 0.1057], ["Si", 0.6667, 0.5, 0.1057], ["Si", 0.8333, 0.8333, 0.1057], ["Si", 0.6667, 1.0, 0.1057], ["Si", 0.8333, 0.3333, 0.1057], ["Si", 0.0, 0.6667, 0.1057], ["Si", 0.0, 0.1667, 0.1057], ["C", 0.1667, 0.6667, 0.119], ["C", 0.3333, 0.0, 0.119], ["C", 0.1667, 0.1667, 0.119], ["C", 0.3333, 0.5, 0.119], ["C", 0.5, 0.8333, 0.119], ["C", 0.5, 0.3333, 0.119], ["C", 0.6667, 0.6667, 0.119], ["C", 0.8333, 0.0, 0.119], ["C", 0.6667, 0.1667, 0.119], ["C", 0.8333, 0.5, 0.119], ["C", 0.0, 0.8333, 0.119], ["C", 0.0, 0.3333, 0.119], ["Si", 0.1667, 0.6667, 0.1586], ["Si", 0.3333, 0.0, 0.1586], ["Si", 0.1667, 0.1667, 0.1586], ["Si", 0.3333, 0.5, 0.1586], ["Si", 0.5, 0.8333, 0.1586], ["Si", 0.5, 0.3333, 0.1586], ["Si", 0.6667, 0.6667, 0.1586], ["Si", 0.8333, 0.0, 0.1586], ["Si", 0.6667, 0.1667, 0.1586], ["Si", 0.8333, 0.5, 0.1586], ["Si", 0.0, 0.8333, 0.1586], ["Si", 0.0, 0.3333, 0.1586], ["C", 1.0, 0.5, 0.1717], ["C", 0.1667, 0.8333, 0.1717], ["C", 0.0, 0.0, 0.1717], ["C", 0.1667, 0.3333, 0.1717], ["C", 0.3333, 0.6667, 0.1717], ["C", 0.3333, 0.1667, 0.1717], ["C", 0.5, 0.5, 0.1717], ["C", 0.6667, 0.8333, 0.1717], ["C", 0.5, 1.0, 0.1717], ["C", 0.6667, 0.3333, 0.1717], ["C", 0.8333, 0.6667, 0.1717], ["C", 0.8333, 0.1667, 0.1717], ["Si", 1.0, 0.5, 0.2114], ["Si", 0.1667, 0.8333, 0.2114], ["Si", 0.0, 0.0, 0.2114], ["Si", 0.1667, 0.3333, 0.2114], ["Si", 0.3333, 0.6667, 0.2114], ["Si", 0.3333, 0.1667, 0.2114], ["Si", 0.5, 0.5, 0.2114], ["Si", 0.6667, 0.8333, 0.2114], ["Si", 0.5, 1.0, 0.2114], ["Si", 0.6667, 0.3333, 0.2114], ["Si", 0.8333, 0.6667, 0.2114], ["Si", 0.8333, 0.1667, 0.2114], ["C", 0.1667, 0.6667, 0.2247], ["C", 0.3333, 0.0, 0.2247], ["C", 0.1667, 0.1667, 0.2247], ["C", 0.3333, 0.5, 0.2247], ["C", 0.5, 0.8333, 0.2247], ["C", 0.5, 0.3333, 0.2247], ["C", 0.6667, 0.6667, 0.2247], ["C", 0.8333, 0.0, 0.2247], ["C", 0.6667, 0.1667, 0.2247], ["C", 0.8333, 0.5, 0.2247], ["C", 0.0, 0.8333, 0.2247], ["C", 0.0, 0.3333, 0.2247], ["H", 0.1667, 0.6667, 0.2471], ["H", 0.3333, 0.0, 0.2471], ["H", 0.1667, 0.1667, 0.2471], ["H", 0.3333, 0.5, 0.2471], ["H", 0.5, 0.8333, 0.2471], ["H", 0.5, 0.3333, 0.2471], ["H", 0.6667, 0.6667, 0.2471], ["H", 0.8333, 0.0, 0.2471], ["H", 0.6667, 0.1667, 0.2471], ["H", 0.8333, 0.5, 0.2471], ["H", 0.0, 0.8333, 0.2471], ["H", 0.0, 0.3333, 0.2471], ["O", 0.4929, 0.1685, 0.836], ["O", 0.8638, 0.0255, 0.6479], ["O", 0.802, 0.957, 0.7429], ["Si", 0.2817, 0.8791, 0.7793], ["P", 0.7953, 0.6719, 0.9299], ["Si", 0.9797, 0.8034, 0.8787], ["O", 0.623, 0.6594, 0.8223], ["O", 0.1795, 0.8896, 0.7542], ["Si", 0.445, 0.3095, 0.769], ["O", 0.9978, 0.5198, 0.6094], ["O", 0.2716, 0.9471, 0.8087], ["O", 0.6115, 0.8149, 0.8652], ["P", 0.6588, 0.7403, 0.6813], ["P", 0.7272, 0.5012, 0.8822], ["O", 0.6815, 0.7376, 0.7696], ["O", 0.3403, 0.6868, 0.9665], ["O", 0.6726, 0.0889, 0.6446], ["Si", 0.0755, 0.556, 0.7736], ["O", 0.939, 0.4648, 0.7933], ["O", 0.3531, 0.1888, 0.9673], ["O", 0.4804, 0.3114, 0.9224], ["O", 0.2545, 0.2534, 0.8871], ["O", 0.3592, 0.4457, 0.6476], ["O", 0.6701, 0.833, 0.9683], ["Si", 0.2655, 0.2964, 0.6297], ["O", 0.0225, 0.9077, 0.6593], ["O", 0.1846, 0.5211, 0.9229], ["P", 0.417, 0.6693, 0.7099], ["P", 0.8394, 0.8611, 0.7637], ["P", 0.7621, 0.0433, 0.6274], ["O", 0.6638, 0.3001, 0.61], ["O", 0.0112, 0.0021, 0.6078], ["O", 0.0157, 0.6088, 0.7465], ["O", 0.5055, 0.7976, 0.7307], ["O", 0.1765, 0.3627, 0.9662], ["O", 0.0081, 0.4634, 0.9637], ["Si", 0.6469, 0.8427, 0.9351], ["Si", 0.4586, 0.5948, 0.6306], ["Si", 0.0176, 0.0287, 0.6411], ["O", 0.446, 0.9715, 0.7674], ["O", 0.6276, 0.3236, 0.966], ["O", 0.8544, 0.6679, 0.6087], ["Si", 0.8428, 0.2875, 0.8001], ["O", 0.7766, 0.2939, 0.831], ["P", 0.2192, 0.1121, 0.8765], ["O", 0.6279, 0.56, 0.8715], ["O", 0.8248, 0.6627, 0.9611], ["O", 0.3277, 0.3424, 0.7533], ["O", 0.0653, 0.9855, 0.8841], ["O", 0.3318, 0.2191, 0.6093], ["O", 0.6354, 0.0697, 0.8657], ["O", 0.6975, 0.8923, 0.6924], ["O", 0.6452, 0.0798, 0.7292], ["O", 0.3644, 0.7019, 0.6842], ["O", 0.5404, 0.9066, 0.8223], ["O", 0.3581, 0.2118, 0.7953], ["O", 0.1733, 0.3389, 0.6078], ["Si", 0.961, 0.7599, 0.6764], ["O", 0.4978, 0.8266, 0.9268], ["O", 0.5329, 0.5383, 0.6079], ["O", 0.4132, 0.5808, 0.7821], ["O", 0.7864, 0.7134, 0.6814], ["O", 0.8954, 0.7849, 0.7426], ["O", 0.1254, 0.7939, 0.872], ["O", 0.9887, 0.0401, 0.964], ["Si", 0.9024, 0.1064, 0.9459], ["O", 0.4815, 0.9797, 0.9654], ["Si", 0.6429, 0.2151, 0.8514], ["Si", 0.576, 0.1276, 0.7566], ["O", 0.6845, 0.9012, 0.6094], ["O", 0.2849, 0.8433, 0.9183], ["O", 0.2061, 0.827, 0.9651], ["O", 0.3941, 0.8489, 0.8676], ["Si", 0.2842, 0.8823, 0.8864], ["Si", 0.2948, 0.4718, 0.7595], ["O", 0.9363, 0.9334, 0.7869], ["O", 0.5043, 0.2283, 0.7484], ["O", 0.97, 0.6458, 0.6555], ["O", 0.2158, 0.7068, 0.7843], ["Si", 0.5729, 0.6082, 0.7906], ["O", 0.854, 0.8062, 0.8582], ["O", 0.4773, 0.1825, 0.6542], ["O", 0.9966, 0.2611, 0.9297], ["O", 0.2212, 0.107, 0.843], ["O", 0.4879, 0.0207, 0.6084], ["O", 0.3778, 0.6634, 0.6118], ["O", 0.8142, 0.1491, 0.9681], ["O", 0.676, 0.7087, 0.9242], ["Si", 0.5626, 0.1576, 0.6314], ["O", 0.5437, 0.6271, 0.7015], ["O", 0.6673, 0.341, 0.8758], ["O", 0.4968, 0.4632, 0.966], ["O", 0.138, 0.4485, 0.7655], ["O", 0.7366, 0.5182, 0.916], ["P", 0.5443, 0.9094, 0.853], ["O", 0.3282, 0.0539, 0.8842], ["Si", 0.3369, 0.1082, 0.8213], ["Si", 0.6651, 0.9418, 0.7254], ["P", 0.4875, 0.3198, 0.9526], ["O", 0.9322, 0.7737, 0.914], ["O", 0.8795, 0.5989, 0.8723], ["Si", 0.682, 0.7171, 0.8536], ["O", 0.7918, 0.9876, 0.924], ["O", 0.7012, 0.2214, 0.7783], ["O", 0.0478, 0.7758, 0.7042], ["O", 0.1497, 0.1799, 0.6511], ["O", 0.138, 0.8048, 0.6101], ["O", 0.5767, 0.4641, 0.7809], ["O", 0.314, 0.5412, 0.7272], ["P", 0.0994, 0.4134, 0.9438], ["Si", 0.0383, 0.7656, 0.7385], ["O", 0.8537, 0.1685, 0.6069], ["Si", 0.9927, 0.6594, 0.6221], ["Si", 0.3598, 0.8298, 0.9474], ["O", 0.5922, 0.7138, 0.6516], ["O", 0.9268, 0.2039, 0.7975]]}, "structure_after_r2scan": {"lattice_angstrom": [[9.228, 5.328, 0.0], [-9.228, 5.328, 0.0], [0.0, 0.0, 47.633]], "sites_fractional": [["Si", 0.0014, 0.5037, 0.5754], ["Si", 0.1658, 0.8326, 0.5763], ["Si", 0.0044, 0.0011, 0.5743], ["Si", 0.1685, 0.3359, 0.5741], ["Si", 0.3413, 0.6665, 0.5773], ["Si", 0.3337, 0.1785, 0.5761], ["Si", 0.5085, 0.5082, 0.5744], ["Si", 0.672, 0.8485, 0.5748], ["Si", 0.4967, 0.0051, 0.5753], ["Si", 0.668, 0.3291, 0.5767], ["Si", 0.836, 0.6688, 0.5749], ["Si", 0.8382, 0.1705, 0.5726], ["C", 0.1734, 0.6687, 0.5634], ["C", 0.3296, 0.0049, 0.5635], ["C", 0.1667, 0.1691, 0.5613], ["C", 0.3377, 0.5021, 0.562], ["C", 0.5002, 0.8374, 0.5631], ["C", 0.5055, 0.3382, 0.5628], ["C", 0.673, 0.6779, 0.5628], ["C", 0.8394, 0.0045, 0.5612], ["C", 0.6683, 0.1659, 0.5615], ["C", 0.8323, 0.4992, 0.5624], ["C", 0.0021, 0.8343, 0.5617], ["C", 0.0029, 0.3389, 0.5621], ["Si", 0.1685, 0.6671, 0.5231], ["Si", 0.3317, 0.0007, 0.5231], ["Si", 0.1668, 0.1666, 0.5221], ["Si", 0.3339, 0.5004, 0.5224], ["Si", 0.4995, 0.8336, 0.5228], ["Si", 0.5011, 0.3339, 0.5228], ["Si", 0.6682, 0.6692, 0.5225], ["Si", 0.8342, 0.0001, 0.5218], ["Si", 0.6667, 0.1665, 0.5222], ["Si", 0.8325, 0.4992, 0.5227], ["Si", 0.0006, 0.8335, 0.5223], ["Si", 0.0005, 0.3348, 0.5222], ["C", 0.1667, 0.5, 0.5094], ["C", 0.3333, 0.8333, 0.5094], ["C", 0.1667, 1.0, 0.5094], ["C", 0.3333, 0.3333, 0.5094], ["C", 0.5, 0.6667, 0.5094], ["C", 0.5, 0.1667, 0.5094], ["C", 0.6667, 0.5, 0.5094], ["C", 0.8333, 0.8333, 0.5094], ["C", 0.6667, 1.0, 0.5094], ["C", 0.8333, 0.3333, 0.5094], ["C", 0.0, 0.6667, 0.5094], ["C", 0.0, 0.1667, 0.5094], ["Si", 0.1667, 0.5, 0.4696], ["Si", 0.3333, 0.8333, 0.4696], ["Si", 0.1667, 1.0, 0.4696], ["Si", 0.3333, 0.3333, 0.4696], ["Si", 0.5, 0.6667, 0.4696], ["Si", 0.5, 0.1667, 0.4696], ["Si", 0.6667, 0.5, 0.4696], ["Si", 0.8333, 0.8333, 0.4696], ["Si", 0.6667, 1.0, 0.4696], ["Si", 0.8333, 0.3333, 0.4696], ["Si", 0.0, 0.6667, 0.4696], ["Si", 0.0, 0.1667, 0.4696], ["C", 0.1667, 0.6667, 0.4564], ["C", 0.3333, 0.0, 0.4564], ["C", 0.1667, 0.1667, 0.4564], ["C", 0.3333, 0.5, 0.4564], ["C", 0.5, 0.8333, 0.4564], ["C", 0.5, 0.3333, 0.4564], ["C", 0.6667, 0.6667, 0.4564], ["C", 0.8333, 0.0, 0.4564], ["C", 0.6667, 0.1667, 0.4564], ["C", 0.8333, 0.5, 0.4564], ["C", 0.0, 0.8333, 0.4564], ["C", 0.0, 0.3333, 0.4564], ["Si", 0.1667, 0.6667, 0.4167], ["Si", 0.3333, 0.0, 0.4167], ["Si", 0.1667, 0.1667, 0.4167], ["Si", 0.3333, 0.5, 0.4167], ["Si", 0.5, 0.8333, 0.4167], ["Si", 0.5, 0.3333, 0.4167], ["Si", 0.6667, 0.6667, 0.4167], ["Si", 0.8333, 0.0, 0.4167], ["Si", 0.6667, 0.1667, 0.4167], ["Si", 0.8333, 0.5, 0.4167], ["Si", 0.0, 0.8333, 0.4167], ["Si", 0.0, 0.3333, 0.4167], ["C", 1.0, 0.5, 0.4036], ["C", 0.1667, 0.8333, 0.4036], ["C", 0.0, 0.0, 0.4036], ["C", 0.1667, 0.3333, 0.4036], ["C", 0.3333, 0.6667, 0.4036], ["C", 0.3333, 0.1667, 0.4036], ["C", 0.5, 0.5, 0.4036], ["C", 0.6667, 0.8333, 0.4036], ["C", 0.5, 1.0, 0.4036], ["C", 0.6667, 0.3333, 0.4036], ["C", 0.8333, 0.6667, 0.4036], ["C", 0.8333, 0.1667, 0.4036], ["Si", 1.0, 0.5, 0.3639], ["Si", 0.1667, 0.8333, 0.3639], ["Si", 0.0, 0.0, 0.3639], ["Si", 0.1667, 0.3333, 0.3639], ["Si", 0.3333, 0.6667, 0.3639], ["Si", 0.3333, 0.1667, 0.3639], ["Si", 0.5, 0.5, 0.3639], ["Si", 0.6667, 0.8333, 0.3639], ["Si", 0.5, 1.0, 0.3639], ["Si", 0.6667, 0.3333, 0.3639], ["Si", 0.8333, 0.6667, 0.3639], ["Si", 0.8333, 0.1667, 0.3639], ["C", 0.1667, 0.6667, 0.3506], ["C", 0.3333, 0.0, 0.3506], ["C", 0.1667, 0.1667, 0.3506], ["C", 0.3333, 0.5, 0.3506], ["C", 0.5, 0.8333, 0.3506], ["C", 0.5, 0.3333, 0.3506], ["C", 0.6667, 0.6667, 0.3506], ["C", 0.8333, 0.0, 0.3506], ["C", 0.6667, 0.1667, 0.3506], ["C", 0.8333, 0.5, 0.3506], ["C", 0.0, 0.8333, 0.3506], ["C", 0.0, 0.3333, 0.3506], ["H", 0.1667, 0.6667, 0.3282], ["H", 0.3333, 0.0, 0.3282], ["H", 0.1667, 0.1667, 0.3282], ["H", 0.3333, 0.5, 0.3282], ["H", 0.5, 0.8333, 0.3282], ["H", 0.5, 0.3333, 0.3282], ["H", 0.6667, 0.6667, 0.3282], ["H", 0.8333, 0.0, 0.3282], ["H", 0.6667, 0.1667, 0.3282], ["H", 0.8333, 0.5, 0.3282], ["H", 0.0, 0.8333, 0.3282], ["H", 0.0, 0.3333, 0.3282], ["Si", 0.0007, 0.4906, 0.9984], ["Si", 0.1707, 0.8287, 0.9981], ["Si", 0.9954, 0.0046, 0.9982], ["Si", 0.1662, 0.3351, 0.0008], ["Si", 0.3322, 0.6667, 0.0006], ["Si", 0.3308, 0.163, 0.0022], ["Si", 0.4956, 0.4911, 0.0008], ["Si", 0.6625, 0.8298, 0.0017], ["Si", 0.4936, 0.9937, 0.9993], ["Si", 0.6569, 0.3263, 0.0], ["Si", 0.8297, 0.6633, 0.9975], ["Si", 0.8254, 0.1592, 0.0018], ["C", 0.1611, 0.6593, 0.0133], ["C", 0.33, 0.9968, 0.0137], ["C", 0.1639, 0.1658, 0.0127], ["C", 0.3337, 0.4996, 0.0132], ["C", 0.4981, 0.8315, 0.0143], ["C", 0.4969, 0.3295, 0.0153], ["C", 0.6646, 0.6608, 0.0123], ["C", 0.8299, 0.9955, 0.0144], ["C", 0.6606, 0.163, 0.0128], ["C", 0.8318, 0.4962, 0.0099], ["C", 0.9986, 0.8329, 0.009], ["C", 0.996, 0.327, 0.0137], ["Si", 0.1653, 0.665, 0.0525], ["Si", 0.3329, 0.9991, 0.0528], ["Si", 0.1656, 0.1663, 0.0527], ["Si", 0.3337, 0.5002, 0.0528], ["Si", 0.4996, 0.8334, 0.0531], ["Si", 0.4996, 0.3326, 0.0537], ["Si", 0.6664, 0.6652, 0.0525], ["Si", 0.8331, 0.9993, 0.0532], ["Si", 0.6647, 0.1656, 0.0527], ["Si", 0.8335, 0.4996, 0.0517], ["Si", 0.9997, 0.8333, 0.0513], ["Si", 0.9997, 0.3326, 0.0529], ["C", 0.1667, 0.5, 0.066], ["C", 0.3333, 0.8333, 0.066], ["C", 0.1667, 1.0, 0.066], ["C", 0.3333, 0.3333, 0.066], ["C", 0.5, 0.6667, 0.066], ["C", 0.5, 0.1667, 0.066], ["C", 0.6667, 0.5, 0.066], ["C", 0.8333, 0.8333, 0.066], ["C", 0.6667, 1.0, 0.066], ["C", 0.8333, 0.3333, 0.066], ["C", 0.0, 0.6667, 0.066], ["C", 0.0, 0.1667, 0.066], ["Si", 0.1667, 0.5, 0.1057], ["Si", 0.3333, 0.8333, 0.1057], ["Si", 0.1667, 1.0, 0.1057], ["Si", 0.3333, 0.3333, 0.1057], ["Si", 0.5, 0.6667, 0.1057], ["Si", 0.5, 0.1667, 0.1057], ["Si", 0.6667, 0.5, 0.1057], ["Si", 0.8333, 0.8333, 0.1057], ["Si", 0.6667, 1.0, 0.1057], ["Si", 0.8333, 0.3333, 0.1057], ["Si", 0.0, 0.6667, 0.1057], ["Si", 0.0, 0.1667, 0.1057], ["C", 0.1667, 0.6667, 0.119], ["C", 0.3333, 0.0, 0.119], ["C", 0.1667, 0.1667, 0.119], ["C", 0.3333, 0.5, 0.119], ["C", 0.5, 0.8333, 0.119], ["C", 0.5, 0.3333, 0.119], ["C", 0.6667, 0.6667, 0.119], ["C", 0.8333, 0.0, 0.119], ["C", 0.6667, 0.1667, 0.119], ["C", 0.8333, 0.5, 0.119], ["C", 0.0, 0.8333, 0.119], ["C", 0.0, 0.3333, 0.119], ["Si", 0.1667, 0.6667, 0.1586], ["Si", 0.3333, 0.0, 0.1586], ["Si", 0.1667, 0.1667, 0.1586], ["Si", 0.3333, 0.5, 0.1586], ["Si", 0.5, 0.8333, 0.1586], ["Si", 0.5, 0.3333, 0.1586], ["Si", 0.6667, 0.6667, 0.1586], ["Si", 0.8333, 0.0, 0.1586], ["Si", 0.6667, 0.1667, 0.1586], ["Si", 0.8333, 0.5, 0.1586], ["Si", 0.0, 0.8333, 0.1586], ["Si", 0.0, 0.3333, 0.1586], ["C", 1.0, 0.5, 0.1717], ["C", 0.1667, 0.8333, 0.1717], ["C", 0.0, 0.0, 0.1717], ["C", 0.1667, 0.3333, 0.1717], ["C", 0.3333, 0.6667, 0.1717], ["C", 0.3333, 0.1667, 0.1717], ["C", 0.5, 0.5, 0.1717], ["C", 0.6667, 0.8333, 0.1717], ["C", 0.5, 1.0, 0.1717], ["C", 0.6667, 0.3333, 0.1717], ["C", 0.8333, 0.6667, 0.1717], ["C", 0.8333, 0.1667, 0.1717], ["Si", 1.0, 0.5, 0.2114], ["Si", 0.1667, 0.8333, 0.2114], ["Si", 0.0, 0.0, 0.2114], ["Si", 0.1667, 0.3333, 0.2114], ["Si", 0.3333, 0.6667, 0.2114], ["Si", 0.3333, 0.1667, 0.2114], ["Si", 0.5, 0.5, 0.2114], ["Si", 0.6667, 0.8333, 0.2114], ["Si", 0.5, 1.0, 0.2114], ["Si", 0.6667, 0.3333, 0.2114], ["Si", 0.8333, 0.6667, 0.2114], ["Si", 0.8333, 0.1667, 0.2114], ["C", 0.1667, 0.6667, 0.2247], ["C", 0.3333, 0.0, 0.2247], ["C", 0.1667, 0.1667, 0.2247], ["C", 0.3333, 0.5, 0.2247], ["C", 0.5, 0.8333, 0.2247], ["C", 0.5, 0.3333, 0.2247], ["C", 0.6667, 0.6667, 0.2247], ["C", 0.8333, 0.0, 0.2247], ["C", 0.6667, 0.1667, 0.2247], ["C", 0.8333, 0.5, 0.2247], ["C", 0.0, 0.8333, 0.2247], ["C", 0.0, 0.3333, 0.2247], ["H", 0.1667, 0.6667, 0.2471], ["H", 0.3333, 0.0, 0.2471], ["H", 0.1667, 0.1667, 0.2471], ["H", 0.3333, 0.5, 0.2471], ["H", 0.5, 0.8333, 0.2471], ["H", 0.5, 0.3333, 0.2471], ["H", 0.6667, 0.6667, 0.2471], ["H", 0.8333, 0.0, 0.2471], ["H", 0.6667, 0.1667, 0.2471], ["H", 0.8333, 0.5, 0.2471], ["H", 0.0, 0.8333, 0.2471], ["H", 0.0, 0.3333, 0.2471], ["O", 0.4742, 0.1346, 0.8378], ["O", 0.8587, 0.0201, 0.6487], ["O", 0.7761, 0.9206, 0.7462], ["Si", 0.2444, 0.8431, 0.7826], ["P", 0.7832, 0.6535, 0.9299], ["Si", 0.9515, 0.759, 0.8769], ["O", 0.5771, 0.603, 0.8247], ["O", 0.1393, 0.8547, 0.7583], ["Si", 0.4154, 0.2718, 0.7691], ["O", 0.9966, 0.5187, 0.6098], ["O", 0.2418, 0.9121, 0.8128], ["O", 0.5804, 0.7705, 0.8672], ["P", 0.6437, 0.7265, 0.682], ["P", 0.7011, 0.4619, 0.8843], ["O", 0.647, 0.705, 0.7735], ["O", 0.3363, 0.6806, 0.9669], ["O", 0.6698, 0.0851, 0.6449], ["Si", 0.0419, 0.5195, 0.7743], ["O", 0.9047, 0.4257, 0.7936], ["O", 0.3457, 0.183, 0.9678], ["O", 0.4656, 0.3026, 0.9225], ["O", 0.2065, 0.1943, 0.8939], ["O", 0.3544, 0.4405, 0.6477], ["O", 0.6682, 0.8264, 0.9682], ["Si", 0.2611, 0.291, 0.63], ["O", 0.0151, 0.9038, 0.6617], ["O", 0.1822, 0.5149, 0.9229], ["P", 0.3984, 0.6399, 0.7114], ["P", 0.8069, 0.8216, 0.7673], ["P", 0.7596, 0.0397, 0.6279], ["O", 0.6612, 0.2975, 0.6104], ["O", 0.0068, 0.9958, 0.6088], ["O", 0.9869, 0.576, 0.747], ["O", 0.4859, 0.7633, 0.7331], ["O", 0.1735, 0.3595, 0.9665], ["O", 0.0061, 0.4599, 0.9638], ["Si", 0.6437, 0.8341, 0.935], ["Si", 0.4507, 0.5899, 0.6307], ["Si", 0.0131, 0.0225, 0.6421], ["O", 0.4072, 0.9347, 0.7696], ["O", 0.6185, 0.3155, 0.9658], ["O", 0.8528, 0.6656, 0.6092], ["Si", 0.8112, 0.247, 0.8009], ["O", 0.7585, 0.2565, 0.8335], ["P", 0.189, 0.0738, 0.8769], ["O", 0.5964, 0.5147, 0.874], ["O", 0.818, 0.6539, 0.9611], ["O", 0.2903, 0.2986, 0.755], ["O", 0.0346, 0.9407, 0.8777], ["O", 0.3298, 0.2156, 0.6097], ["O", 0.6085, 0.028, 0.8676], ["O", 0.6809, 0.8745, 0.6949], ["O", 0.6188, 0.0459, 0.7332], ["O", 0.3417, 0.6769, 0.6869], ["O", 0.5195, 0.8666, 0.8236], ["O", 0.3391, 0.1716, 0.7955], ["O", 0.1693, 0.3338, 0.6081], ["Si", 0.9494, 0.7515, 0.6775], ["O", 0.4953, 0.8216, 0.9273], ["O", 0.5291, 0.5373, 0.6083], ["O", 0.3764, 0.5381, 0.7838], ["O", 0.7727, 0.702, 0.6806], ["O", 0.8556, 0.739, 0.7461], ["O", 0.0977, 0.746, 0.8732], ["O", 0.9865, 0.0372, 0.9644], ["Si", 0.8992, 0.1002, 0.9458], ["O", 0.4771, 0.9735, 0.9656], ["Si", 0.6231, 0.1773, 0.8534], ["Si", 0.5412, 0.0904, 0.7594], ["O", 0.6816, 0.898, 0.6099], ["O", 0.2705, 0.8175, 0.9189], ["O", 0.2044, 0.8239, 0.9657], ["O", 0.3668, 0.8089, 0.868], ["Si", 0.2572, 0.8423, 0.8867], ["Si", 0.2631, 0.4327, 0.7602], ["O", 0.9048, 0.8888, 0.7905], ["O", 0.4745, 0.1918, 0.7482], ["O", 0.9686, 0.6452, 0.6561], ["O", 0.1773, 0.6697, 0.7869], ["Si", 0.5362, 0.5666, 0.7922], ["O", 0.8172, 0.7546, 0.8578], ["O", 0.4784, 0.1791, 0.6553], ["O", 0.9918, 0.2564, 0.9301], ["O", 0.2191, 0.1092, 0.8445], ["O", 0.485, 0.019, 0.6087], ["O", 0.3706, 0.6588, 0.612], ["O", 0.81, 0.1416, 0.9681], ["O", 0.6666, 0.6949, 0.9243], ["Si", 0.5606, 0.1547, 0.6319], ["O", 0.5292, 0.6062, 0.7011], ["O", 0.6451, 0.3011, 0.8789], ["O", 0.4909, 0.4573, 0.9663], ["O", 0.109, 0.4186, 0.7644], ["O", 0.7219, 0.4953, 0.9178], ["P", 0.5186, 0.8687, 0.8543], ["O", 0.2955, 0.012, 0.8837], ["Si", 0.3189, 0.0795, 0.8232], ["Si", 0.6432, 0.9118, 0.7286], ["P", 0.4782, 0.3128, 0.9527], ["O", 0.9175, 0.7488, 0.9129], ["O", 0.8516, 0.557, 0.8731], ["Si", 0.6448, 0.6683, 0.8551], ["O", 0.7895, 0.979, 0.9241], ["O", 0.6553, 0.1835, 0.7828], ["O", 0.0215, 0.7595, 0.7068], ["O", 0.1465, 0.1741, 0.6514], ["O", 0.1363, 0.8033, 0.6105], ["O", 0.5449, 0.4282, 0.7806], ["O", 0.3015, 0.506, 0.7279], ["P", 0.0962, 0.4086, 0.9439], ["Si", 0.0045, 0.7324, 0.7409], ["O", 0.8524, 0.1654, 0.6076], ["Si", 0.9912, 0.6581, 0.6226], ["Si", 0.3549, 0.8219, 0.9478], ["O", 0.5784, 0.7098, 0.6523], ["O", 0.8908, 0.1632, 0.7953]]}, "definitions": "The barrier for holes is the channel's valence edge less the insulator's, and that for electrons is the insulator's conduction edge less the channel's. By our own rule, the glass's valence edge passes over one filled level for every 20 anions, which in oxides usually puts it 0.2 to 0.7 eV under the highest, and with nitrogen can put it further. Its conduction edge passes over up to as many empty levels that are spread over fewer than ten atoms.", "run_times": ["r²SCAN and HSE06 on the channel's crystal (8 atoms): 8 s on 16 vCPUs (Intel Xeon).", "melt, quench and vibrations of the glass with PET-MAD, 6 runs (107 atoms): 1,689 to 2,292 s each on 4 vCPUs (AMD EPYC).", "r²SCAN relaxation of the glass in the DFT code, 6 runs (107 atoms): 137 to 376 s each on 16 vCPUs (AMD EPYC).", "levels of the glass in the DFT code, once with HSE06 and twice with dielectric-dependent PBE0, 6 runs (107 atoms): 205 to 397 s each on 16 vCPUs (AMD EPYC, Intel Xeon).", "melt and quench of the insulator on the channel with PET-MAD, 10 runs (284 atoms): 713 to 10,045 s each on 16 vCPUs (AMD EPYC, Intel Xeon).", "r²SCAN relaxation of the stack in the DFT code, 10 runs (380 atoms): 140 to 341 s each on 16 vCPUs (AMD EPYC, Intel Xeon)."]}